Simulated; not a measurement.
{"series": "addition to dangling bonds, as the site changes (reaction: SiH₂(g) → SiH₂*; crystal: Si; face: (001)-2×1; cover of the other sites: none)", "what_changes": "the site", "about": "These values are gathered from the members' own records, and the series may have further members that aren't given here. A pair of members is compared in the methods that have both. The methods disagree on it if two put it in opposite orders, each by more than any stated margin, and it's otherwise too close to tell if one is within that margin. Signs are counted likewise. A percentage is null where the mean size is within the margin. Agreement between methods doesn't show that they're right.", "quantities": [{"quantity": "the reaction energy, in eV", "methods_and_checks": ["Plane-wave PAW DFT on slabs in the DFT code, with no zero-point terms. A learned potential proposed the structures, r²SCAN+rVV10 converged them, and any other method is a single point on those. This sort of step missed our check against measurements. Against the measured activation energy of acetylene's sticking on Si(001), with zero-point terms added and the lowest of our mechanisms, r²SCAN+rVV10 was 0.50 eV too low (311% of its size). On the same structures the error was 0.48 eV (302%) in HSE06-D3(BJ), 0.41 eV (255%) in rev-vdW-DF2, 0.01 eV (6%) in RPBE. An apparent activation energy of sticking is only a rough measure of the saddle's energy from the gas. RPBE has no dispersion term, so can put a state that dispersion binds, as it does a large adsorbed molecule, far too high. The methods' agreement is therefore also counted without it."], "members": [{"member": "at neighbouring atoms of two dimers in one row (bare Si and bare Si)", "note": "Its own record lists a doubt.", "r²SCAN+rVV10": -3.68, "HSE06-D3(BJ)": -3.61, "rev-vdW-DF2": -3.11, "RPBE": -2.77}, {"member": "at the two atoms of one dimer (bare Si and bare Si)", "note": "Its own record lists a doubt.", "r²SCAN+rVV10": -3.72, "HSE06-D3(BJ)": -3.66, "rev-vdW-DF2": -3.29, "RPBE": -2.97}], "agreement": {"margin": 0.03, "all methods but RPBE": {"on_each_member's_sign": {"agree": 2, "disagree": 0}, "on_each_pair's_order": {"agree": 1, "disagree": 0}}, "all methods": {"on_each_member's_sign": {"agree": 2, "disagree": 0}, "on_each_pair's_order": {"agree": 1, "disagree": 0}}, "HSE06-D3(BJ) against r²SCAN+rVV10": {"on_each_member's_sign": {"agree": 2, "disagree": 0}, "on_each_pair's_order": {"agree": 1, "disagree": 0}, "mean_difference": 0.065, "mean_absolute_difference_as_percent_of_the_mean_size": 1.8, "mean_absolute_difference_in_changes_between_members_as_percent_of_their_mean_size": 25.0}, "rev-vdW-DF2 against r²SCAN+rVV10": {"on_each_member's_sign": {"agree": 2, "disagree": 0}, "on_each_pair's_order": {"agree": 1, "disagree": 0}, "mean_difference": 0.5, "mean_absolute_difference_as_percent_of_the_mean_size": 13.5, "mean_absolute_difference_in_changes_between_members_as_percent_of_their_mean_size": 350.0}, "RPBE against r²SCAN+rVV10": {"on_each_member's_sign": {"agree": 2, "disagree": 0}, "on_each_pair's_order": {"agree": 1, "disagree": 0}, "mean_difference": 0.83, "mean_absolute_difference_as_percent_of_the_mean_size": 22.4, "mean_absolute_difference_in_changes_between_members_as_percent_of_their_mean_size": 400.0}}}]}